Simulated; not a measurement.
{"formula": "Ba2NCl", "space_group": "R-3m", "property": "effective masses", "method": {"name": "r²SCAN+rVV10 without spin–orbit coupling or phonons, as the bare bands' conductivity masses, averaged over each edge's carriers at 300 K", "program": "The DFT code and BoltzTraP2 26.3.1", "known_error": "In our tests against HSE06 with spin–orbit coupling, r²SCAN's mean masses were 8% off for the electrons of 12 semiconductors and 13% off for the holes of nine, which were mostly too light."}, "notes": ["A carrier's mass is the harmonic mean over directions.", "The distance to the next band is the least at one k-point, among the states within 0.1 eV of the edge.", "Coordinates of k are in the reciprocal axes of the conventional cell.", "The remaining notes are on the crystal's structure and ground state.", "The gap in r²SCAN+rVV10 is typically 20 to 30% too narrow, by our tests."], "structure": {"cell": {"a": 4.075, "c": 22.747}, "sites": [["Ba", "6c", 0, 0, 0.2686], ["N", "3a", 0, 0, 0], ["Cl", "3b", 0, 0, 0.5]], "relaxed_in": "r²SCAN+rVV10", "starting_structure": "a calculated one from the Materials Project"}, "values": {"electron_mass_mₑ": 0.57, "electron_masses_by_direction_mₑ": {"in the ab plane": 0.55, "along c": 0.61}, "electron_density_of_states_mass_mₑ": 1.3, "effective_density_of_conduction_states_at_300_K_per_cm3": 3.8e+19, "conduction_bottom_at": "zone-boundary point k = (0, 0.5, 1)", "distance_to_the_next_conduction_band_eV": 2.55, "hole_mass_mₑ": 2.1, "hole_masses_by_direction_mₑ": {"in the ab plane": 1.8, "along c": 3.1}, "hole_density_of_states_mass_mₑ": 5.4, "effective_density_of_valence_states_at_300_K_per_cm3": 3.1e+20, "valence_top_at": "zone-boundary point k = (0, 0.5, 1)", "distance_to_the_next_valence_band_eV": 0.23}, "ground_state": {"method": "r²SCAN+rVV10", "program": "dft", "energy_above_hull_meV_per_atom": 0, "magnetic_order": "none"}, "run_times": {"this_property": ["r²SCAN+rVV10 single point with band energies, 5 runs (4 atoms, 100 k-points): from 5 s (bands at 58 k-points) to 13 s (bands at 320 k-points) on 4 vCPUs (AMD EPYC), summing to 43 s.", "BoltzTraP2, band interpolation and Boltzmann transport (4 atoms, 4 bands, 522 irreducible k-points): 8 s on 4 vCPUs (Intel Xeon).", "Together these used 3.4 vCPU-minutes."]}}